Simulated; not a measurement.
{"formula": "La3Ni7B2", "space_group": "R-3m", "property": "optical response and colour of a metal", "method": {"name": "r²SCAN", "program": "our DFT code", "known_error": "In our tests on 21 metals, its reflectance near 633 nm missed the measured one by 4 percentage points in the median, but by 19 to 28 in copper, TiN and AuAl₂, and in an earlier test by 38 in VN."}, "notes": ["The spectrum is that of independent particles, without local fields or spin–orbit coupling. The free electrons' damping isn't calculated, but taken as 0.1 eV. The transitions between bands are smeared by 0.1 eV, and their lifetimes, which would smooth peaks and dips, are left out.", "A reflectance is a flat surface's at normal incidence, and the colour is that of its mirror reflection in daylight. They and ε are means over polarisations. The film is free-standing and has that mean ε, and the sunlight is AM1.5G. The sphere is far smaller than the wavelength, and a value for a range is a mean over photon energy.", "r²SCAN misplaces the f levels of La, so the transitions from or to them are unreliable.", "The lowest plasmon is taken as the first energy at which ε₁ rises through zero with an ε₂ under 2, or under 5 if that zero is sharp. The strongest peak of energy loss can lie far higher. Over 8 eV ε₁ often grazes zero, so the plasmon can be many eV wide, and another zero could have counted. Its energy hasn't been tested against measurement."], "structure": {"cell": {"a": 5.211, "c": 21.648}, "sites": [["La", "3a", 0, 0, 0], ["La", "6c", 0, 0, 0.1459], ["Ni", "3b", 0, 0, 0.5], ["Ni", "18h", 0.1631, 0.8369, 0.3978], ["B", "6c", 0, 0, 0.33]], "relaxed_in": "r²SCAN", "starting_structure": "a calculated one, made by putting other elements into a structure from the Materials Project or the Crystallography Open Database and relaxing it with the learned potential PET-OMat"}, "values": {"unscreened_plasma_energy_of_free_electrons_eV": 3.14, "least_unscreened_plasma_energy_over_polarisations_eV": 2.89, "polarisation_of_plasmon_and_onset": "along c", "lowest_plasmon_eV": 11.96, "interband_onset_eV": null, "reflectance_percent": {"450 nm": 57, "550 nm": 55, "633 nm": 54, "650 nm": 55}, "permittivity_at_633_nm": {"ε1": 1.9, "ε2": 22}, "interband_ε2": {"0.5 eV": 44, "0.75 eV": 36, "1 eV": 40, "1.25 eV": 35, "1.5 eV": 29, "2 eV": 22, "3 eV": 15, "5 eV": 9.5}, "colour_CIELAB": {"L*": 79, "a*": -1, "b*": -2, "C*": 2}, "sunlight_absorbed_by_an_opaque_piece_percent": 42, "daylight_through_a_10_nm_film_percent": 19, "width_of_hyperbolic_range_eV": 0.0, "absorption_of_a_small_sphere_in_water_um2_per_um3": {"400 to 700 nm": 13, "700 to 1350 nm": 4.4}, "mean_interband_ε2_from_800_to_2500_nm": 37}, "ground_state": {"method": "r²SCAN", "program": "our DFT code", "energy_above_hull_meV_per_atom": 43, "magnetic_order": "none"}, "repeats": [{"of": "a metal's optical spectrum", "report": ["Where the record gives no value, any figure that this repeat has for it isn't a value either.", "Optical spectrum by independent particles, in VASP with r²SCAN, on the structure that r²SCAN relaxed in our DFT code, without local fields or spin–orbit coupling. It takes from our DFT code what the highest bands add to ε₁. The free electrons' damping isn't calculated, but taken as 0.1 eV. VASP smears the transitions by 0.25 eV, against 0.1 in our DFT code, so more of the lowest ones' absorption can show at 0.5 eV.", "The free electrons' plasma energy is 3.04 eV (2.8 across c and 3.6 along c). The plasmon is given for light polarised along c, where the crystal conducts best. That polarisation's ε₁ first rises through zero at 0.79 eV, but with an ε₂ of 42 that is too damped to count as a plasmon. The lowest zero that is sharp, or has little loss, is the plasmon at 11.97 eV.", "The transitions between bands give a mean ε₂ of 65 at 0.5 eV, 39 at 1 eV, 22 at 2 eV, 16 at 3 eV and 9.1 at 5 eV. For light polarised along c, their ε₂ is already over 1 at 0.3 eV, the lowest energy that is looked at, so no onset is given. A clear window, in which it stays under 1 just above the plasmon, is looked for only where the plasmon lies under 5 eV.", "At 633 nm (1.96 eV) the mean ε is 1.6 + 23i, which carries no surface plasmon at this wavelength, so that the quality −ε₁/ε₂ counts as 0, and a flat surface reflects 55%, as a mean over polarisations. By axis it reflects 54% across c and 56% along c, a contrast of 2 points.", "It reflects 55% at 450 nm, 54% at 550 nm and 55% at 650 nm. In daylight that is a lightness L* of 79, with a* = 0 (red is positive and green negative) and b* = −1 (yellow is positive and blue negative), for a chroma of 1.", "An opaque piece absorbs 42% of sunlight (AM1.5G), and a free film 10 nm thick, with its ε averaged over directions, would pass 20% of daylight.", "A sphere of it in water, far smaller than the wavelength, has a cross-section for absorption, in μm² for each μm³, of 13 from 400 to 700 nm and 4.4 from 700 to 1350 nm, as means over photon energy. It has no strong, clear peak between 0.5 and 5 eV, but rises to 59 by 5 eV. The sphere's plasmon needs ε₁ near −3.5 and a small ε₂.", "From 800 to 2500 nm the transitions between bands give a mean ε₂ of 40. Within that range their ε₂ is 65 at 0.5 eV, 42 at 0.75 eV, 39 at 1 eV, 36 at 1.25 eV and 30 at 1.5 eV.", "From 0.65 eV to 0.78 eV, ε₁ is negative for one polarisation and positive for another, and that is the widest of several such stretches. But to count as hyperbolic it has to be larger in size than ε₂ in both, and no such range is 0.05 eV wide. Within that stretch it comes nearest at 0.74 eV, where ε is 3.6 + 46i across c and −3.2 + 43i along c.", "These values are from the mean of the spectra on several k-meshes, whose plasma energies are 3.0, 3.0 and 3.1 eV."]}], "notes_on_the_results": {"notes": ["The free electrons' plasma energy is 3.14 eV (2.9 across c and 3.6 along c). The plasmon is given for light polarised along c, where the crystal conducts best. That polarisation's ε₁ first rises through zero at 0.72 eV, but with an ε₂ of 35 that is too damped to count as a plasmon. The lowest zero that is sharp, or has little loss, is the plasmon at 11.96 eV.", "For light polarised along c, the ε₂ of the transitions between bands is already over 1 at 0.3 eV, the lowest energy that is looked at, so no onset is given. A clear window, in which it stays under 1 just above the plasmon, is looked for only where the plasmon lies under 5 eV.", "At 633 nm, depending on the polarisation, it reflects 53% across c and 56% along c, a contrast of 3 points.", "The absorption of a small sphere of it in water has no strong, clear peak between 0.5 and 5 eV, but rises to 56 μm² per μm³ by 5 eV. The sphere's plasmon needs ε₁ near −3.5 and a small ε₂.", "From 0.64 eV to 0.72 eV, ε₁ is negative for one polarisation and positive for another. But to count as hyperbolic it has to be larger in size than ε₂ in both, and no such range is 0.05 eV wide. Within that stretch it comes nearest at 0.69 eV, where ε is 4.4 + 42i across c and −3.3 + 35i along c."]}, "run_times": {"this_property": ["Our DFT code, r²SCAN single point with independent-particle optics (12 atoms, 392 k-points, 208 bands, k·p interpolation between the k-points): 3.4 min on 4 vCPUs (AMD EPYC)."]}}